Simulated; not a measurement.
{"formula": "PbBiInCl6", "space_group": "P-31c", "property": "effective masses", "method": {"name": "r²SCAN+rVV10 without spin–orbit coupling or phonons, as the bare bands' conductivity masses, averaged over each edge's carriers at 300 K", "program": "The DFT code and BoltzTraP2 26.3.1", "known_error": "Without spin–orbit coupling, masses in compounds of Tl, Pb, Bi, Po or At can be far off, and in our tests on two lead chalcogenides were about four times the measured ones or more."}, "notes": ["A carrier's mass is the harmonic mean over directions.", "The distance to the next band is the least at one k-point, among the states within 0.1 eV of the edge.", "Spin–orbit coupling on its heavy atoms can change the masses markedly.", "The remaining notes are on the crystal's structure and ground state.", "Without spin–orbit coupling, the gap in r²SCAN+rVV10 of a compound of Pb, Bi or Po can be far wider than the real one, as it is in PbTe and Bi₂Te₃.", "With spin–orbit coupling a gap in r²SCAN+rVV10 is usually too narrow, so it needn't be nearer the real one than the gap without."], "values": {"electron_mass_mₑ": 0.67, "electron_masses_by_direction_mₑ": {"in the ab plane": 0.59, "along c": 0.93}, "electron_density_of_states_mass_mₑ": 0.67, "effective_density_of_conduction_states_at_300_K_per_cm3": 1.4e+19, "conduction_bottom_at": "Γ", "distance_to_the_next_conduction_band_eV": 0.19, "hole_mass_mₑ": 0.81, "hole_masses_by_direction_mₑ": {"in the ab plane": 0.89, "along c": 0.69}, "hole_density_of_states_mass_mₑ": 0.78, "effective_density_of_valence_states_at_300_K_per_cm3": 1.7e+19, "valence_top_at": "Γ", "distance_to_the_next_valence_band_eV": 0.47}, "structure": {"cell": {"a": 7.306, "c": 12.805}, "sites": [["Pb", "2c", "1/3", "2/3", 0.25], ["Bi", "2d", "2/3", "1/3", 0.25], ["In", "2b", 0, 0, 0], ["Cl", "12i", 0.0181, 0.3731, 0.6275]], "relaxed_in": "r²SCAN+rVV10", "starting_structure": "a calculated one from the Alexandria database"}, "ground_state": {"method": "r²SCAN+rVV10", "program": "dft", "energy_above_hull_meV_per_atom": 110, "magnetic_order": "none"}, "run_times": {"this_property": ["r²SCAN+rVV10 single point with band energies, 5 runs (18 atoms, 32 k-points): from 12 s (bands at 24 k-points) to 47 s (bands at 320 k-points) on 16 vCPUs (Intel Xeon), summing to 2.8 min.", "r²SCAN+rVV10 single point with band energies (18 atoms, 32 k-points, bands at 3 k-points): 19 s on 4 vCPUs (Intel Xeon).", "BoltzTraP2, band interpolation and Boltzmann transport (18 atoms, 5 bands, 226 irreducible k-points): 8 s on 4 vCPUs (AMD EPYC).", "Together these used 46 vCPU-minutes."]}}